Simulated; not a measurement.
{"formula": "BiCd2O2(AsO4)", "space_group": "Cmc2_1", "property": "surface energy and band edges", "of": {"face": "(0 1 0)", "termination": "2 O, with OAs at 0.78 Å beneath it as cut"}, "method": {"name": "r²SCAN on a slab, with HSE06 for the band edges that are marked so", "program": "dft", "known_error": "In our tests on ten faces, ionisation energies were on average 0.4 eV off in HSE06 and 0.8 in r²SCAN, and up to 1.1 and 1.7 too low (MgO), and seven faces' affinities 0.3 and 0.4 eV off on average, and up to 0.9 and 1.2; the surface energy is untested."}, "notes": ["The cut parts a slightly buckled plane of atoms, and a face that ends in the whole plane can have very different values.", "The slab is bare and stoichiometric. A learned potential (PET-OMat) chose its cut and starting positions, from which r²SCAN relaxed it, with its middle held. A reconstruction may have been missed."], "structure": {"cell": {"a": 8.658, "b": 11.981, "c": 5.462}, "sites": [["Bi", "4a", 0, 0.0943, 0], ["Cd", "8b", 0.1961, 0.3961, 0.0049], ["As", "4a", 0, 0.3172, 0.5444], ["O", "4a", 0, 0.3212, 0.2327], ["O", "4a", 0, 0.444, 0.6856], ["O", "8b", 0.1544, 0.0021, 0.2596], ["O", "8b", 0.1609, 0.2537, 0.6526]], "relaxed_in": "r²SCAN", "starting_structure": "a calculated one from the Materials Project", "slab": {"atoms": 60, "thickness_A": 18.0, "surface_cell": {"a": 5.46, "b": 8.66, "gamma": 90.0}}}, "values": {"surface_energy_J_per_m2": 0.52, "ionisation_energy_eV": 7.16, "electron_affinity_eV": 4.33, "ionisation_energy_hse06_eV": 7.7, "electron_affinity_hse06_eV": 4.0, "gap_at_face_eV": 2.83, "tensile_surface_stress_averaged_over_directions_N_per_m": 0.7, "outer_atoms_move_out_from_slab_middle_A": {"O": -0.35}}, "ground_state": {"method": "r²SCAN", "program": "dft", "energy_above_hull_meV_per_atom": 0, "magnetic_order": "none"}, "notes_on_the_results": {"notes": ["The cut breaks 8.5 Cd–O (2.33 Å) bonds per nm², besides 12.7 Bi–O (3.00 to 3.03 Å) contacts, for the two new faces together.", "The values leave out spin–orbit coupling, which takes the crystal's gap from 2.83 to 2.86 eV, and can move both band edges.", "The remaining notes are on the crystal's structure and ground state.", "Without spin–orbit coupling, a wide gap in r²SCAN of an oxide of Bi is typically within about 10% of the measured edge of absorption."]}, "run_times": {"this_property": ["The learned potential PET-OMat, first guess at the structure, which DFT may not use (20 atoms): 15 s on 4 vCPUs (Intel Xeon).", "The learned potential PET-OMat, screening and relaxations of candidate slabs, 3 runs (at most 128 atoms): from 1.7 min (1 face) to 11 min (13 faces) on 16 vCPUs, summing to 16 min.", "r²SCAN relaxation in a fixed cell, 5 runs (cell with vacuum): from 20 s (60 atoms, 6 k-points, 7 steps) to 68 s (100 atoms, 6 k-points, 8 steps) on 16 vCPUs, summing to 3.4 min.", "r²SCAN single point, 4 runs (cell with vacuum): from 15 s (40 atoms, 12 k-points) to 52 s (100 atoms, 8 k-points) on 16 vCPUs, summing to 1.9 min.", "r²SCAN single point, 6 runs: from 25 s (20 atoms, 48 k-points) to 82 s (40 atoms, 12 k-points, cell with vacuum) on 4 vCPUs (Intel Xeon), summing to 4.7 min.", "r²SCAN single point with band energies, 2 runs (cell with vacuum): 41 s (60 atoms, 12 k-points, bands at 22 k-points) and 3.2 min (100 atoms, 8 k-points, bands at 18 k-points) on 16 vCPUs (AMD EPYC).", "r²SCAN single point with band energies, 2 runs (20 atoms, bands at 1 k-point): 17 s (36 k-points) and 18 s (45 k-points) on 4 vCPUs (Intel Xeon).", "HSE06 single point with band energies (20 atoms, 45 k-points, bands at 1 k-point): 23 s on 16 vCPUs (AMD EPYC).", "HSE06 single point, 2 runs (cell with vacuum): 80 s (60 atoms, 3 k-points) and 85 s (40 atoms, 6 k-points) on 16 vCPUs (AMD EPYC).", "Together these used 7.8 vCPU-hours.", "These runs were for 3 cuts of its faces together."]}}